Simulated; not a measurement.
{"formula": "Ca5Sn", "space_group": "Cmmm", "property": "Mössbauer parameters", "of": {"nucleus": "119Sn"}, "method": {"name": "r²SCAN", "program": "dft", "known_error": "In our tests its isomer shifts missed 27 measured ones by 0.12 mm/s on average, and its splittings were typically a quarter off, and too large for tin(II)."}, "notes": ["The parameters are for atoms at rest. Velocities are for the γ ray of 23.87 keV. The splitting has the sign of eQVzz, for the excited level's tabulated quadrupole moment Q of −132 mb (Stone, IAEA, INDC(NDS)-0833, 2021).", "The isomer shift is against CaSnO₃ or SnO₂, from the density at the nucleus by a straight line that is fitted to the measured shifts of 27 sites. How well it ranks similar crystals hasn't been tested.", "Spin–orbit coupling is left out, which can move the gradients at and beside Sn. In our tests it moved some heavy elements' by next to nothing, and Bi's in Bi₂Se₃ by over half."], "values": {"sites": {"Sn": {"isomer_shift_mm_per_s": 1.82, "quadrupole_splitting_mm_per_s": 0.45, "Vzz_1e21_V_per_m2": -5.45, "asymmetry": 0.08, "Vzz_axis": "along a"}}}, "structure": {"cell": {"a": 5.009, "b": 15.888, "c": 5.262}, "sites": [["Ca", "2a", 0, 0, 0], ["Ca", "4i", 0, 0.3389, 0], ["Ca", "4j", 0, 0.1482, 0.5], ["Sn", "2c", 0.5, 0, 0.5]], "relaxed_in": "r²SCAN", "starting_structure": "a calculated one from the Alexandria database"}, "ground_state": {"method": "r²SCAN", "program": "dft", "energy_above_hull_meV_per_atom": 87, "magnetic_order": "none"}, "notes_on_the_results": {"notes": ["By Löwdin's projections, Sn's valence shell holds 1.50 s and 3.64 p electrons, of which the p orbital along the axis of Vzz holds 1.25 electrons, and the two across it 1.20 each on average. These counts move charge from anions to cations, so they compare only between sites with like neighbours, and to about 0.03 electron. In our tests an imbalance of under 0.2 electron followed the gradient poorly. In a few test crystals an s electron was worth about +3.6 mm/s of shift, and a p electron −0.4."]}, "run_times": {"this_property": ["r²SCAN single point with electric field gradients, 2 runs (6 atoms): 5 s (900 k-points) and 14 s (1,920 k-points) on 16 vCPUs.", "r²SCAN single point (6 atoms, 400 k-points): 22 s on 4 vCPUs (Intel Xeon).", "Together these used 6.5 vCPU-minutes."]}}